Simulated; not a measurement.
{"film": "amorphous In–Ga–Zn oxide (In:Ga:Zn = 2:1:2)", "defect": "an oxygen vacancy", "series": "Oxygen vacancies in amorphous In–Ga–Zn oxide (In:Ga:Zn = 2:1:2), from site to site", "method": "Plane-wave PAW DFT in our DFT code, at the one k-point (¼, ¼, ¼) and at the film's own fixed lattice. r²SCAN found the structures, with the middle of a smooth cutoff at 330 eV in the searches and then at 540 eV. HSE06, DD-PBE0 and HISS are single points at those structures, at 510 eV. DD-PBE0 has 1/ε∞ = 0.265 of exact exchange, by the film's calculated ε∞, and HISS is a double range-separated hybrid. An even number of electrons was relaxed without spin, and then tested for a lower magnetic state in r²SCAN, but in the hybrids only at saddles with a narrow gap. \"HSE06, relaxed\" is no single point, but has each structure converged again in HSE06. At each charge DFT relaxed starting structures about the site, and for a full shell that stayed there a learned potential proposed more. The lowest form at the site was taken, which needn't be the lowest in the cell. Where hops were searched, it then settled, step by step, into any lower minimum that it reaches with its electrons kept, either over less than 0.2 eV or, if that minimum is no hop away, by a way no higher than its lowest hop. Values are for the settled form unless they say otherwise. A vacancy lies at that O site of the perfect film which is left over when all O are matched to those by the least movement, so it can move while trapped electrons stay on some of the same metals. An ionised one often settles at another site, and its main level then includes that move. Annealing, which wasn't done, would let an ionised one find lower sites and the glass close up further about it, and so raise its levels. A formation energy has the Fermi level at the conduction edge, counts O from ½O₂ and H from ½H₂ at rest, and has Kumagai and Oba's correction for a charge's images. A level (q/q′) is the Fermi level at which those charges tie. Levels are counted from the same method's conduction edge in the perfect cell, with its atoms at rest, so a negative one is in the gap and a positive one in the band. That edge is at Γ, from a 2×2×2 mesh. Electrons that spread over more than a quarter of the atoms are the band's, and give no value. Atoms' shares and charges, lengths and harmonic wavenumbers are r²SCAN's. A free energy adds the ideal gas and three modes for each atom that comes or goes, and no other change in the film's vibrations or edges. To see whether the glass itself had relaxed, each full shell's form was undone, with any missing O put back in the best of up to 25 holes. A form one hop away wasn't, and may include such a gain. It's the end of one of the lowest few hops, and others may end lower. In, Ga and Zn count as bonded to O within 2.65, 2.35 and 2.5 Å, and to H within 2.45, 2.2 and 2.25. A bond to O is broken or made if it passes that by 0.15 Å on both sides. Coordinates are in Å from the O, the vacant site, the H or the middle of two H.", "film's_making": "The film is modelled by 7 cubic, periodic and stoichiometric cells of 161 atoms, with no surface and no hydrogen of their own. A learned potential cooled each from a melt, at 10 K/ps from 1,900 to 700 K, at no pressure. 1 more of this film's cells was dropped for beginning to crystallise. r²SCAN relaxed the cells to zero pressure, though a cube keeps a shear stress of about 1 GPa, and aged them: it put a vacancy (neutral, and +2) or a proton at each O, or a hydride beside each metal atom, relaxed, undid that and relaxed again, and kept any form that was over 0.04 eV lower with no O–O or metal–metal bond. A wider search can still find lower ones. A sputtered or ALD film isn't made so, and its structure may differ.", "known_errors": "At 34 sites r²SCAN's search was repeated with twice the effort and another seed. Of their 60 forms, 49 kept their energy within 0.05 eV. Seven came out lower, by up to 0.4 eV (about 30% of r²SCAN's gap), and four higher, by up to 0.75. Forms in five compositions were relaxed again in cells eight times as large, in r²SCAN at the lower cutoff and with no new search. Some bare vacancies then gave their electrons to the band, and fell by 0.4 to 1.5 eV (30% of r²SCAN's gap or more), so the small cell can hold forms that a film wouldn't. They were all three neutral ones whose filled level lay within 0.3 eV of the conduction edge, three of 13 from there to 0.7, and seven of nine at +1 within 0.6, but none of 13 deeper forms. With electrons kept at the defect, 39 levels moved by 0.05 eV (root mean square; 4% of that gap), and 81 formation energies by 0.06, but 20 others, in which more than five atoms move over 0.5 Å, by 0.18 (15%). At the same structures, 16 r²SCAN levels differed in VASP by 0.04 eV, and 40 formation energies by 0.07 (root mean squares; 3 and 5% of the gap). From each method's conduction edge, 29 levels lay on average 0.57 eV higher in r²SCAN than in the RPA with G₀W₀'s edge, and 0.40 higher in HSE06 (19 and 14% of G₀W₀'s gap). DD-PBE0's and HISS's differed from the RPA's by 2 and 5% of it (root mean squares), though their gaps are 17% wider. Where the ionised vacancy barely stays at its site, how far it settles depends on the search. ", "lab_check": "We found no measured thermodynamic level or formation energy of this defect in an amorphous film, so those and their trends with composition are unchecked. In crystalline ZnO, each method makes the vacancy deep, with no stable +1 charge, as is observed. Its filled level's depth there was 32% (1.0 eV) less than its absorption peak's energy in HSE06, which misses our bar of 0.8 eV, and 9 to 11% less in DD-PBE0 and HISS. With no bar set, 53 neutral vacancies' filled levels in amorphous InGaZnO₄ were compared with the mean optical depths of states in two sorts of transistor, which were put down to vacancies only by comparison with DFT. On average HSE06's were 17 and 31% too shallow, DD-PBE0's 36 and 13% too deep, and HISS's within 15%. HSE06's gap of amorphous InGaZnO₄ is 21% under measured ones, and DD-PBE0's and HISS's are 8 to 9% over.", "cell": {"atoms": "In28 Ga14 Zn28 O91", "side_Å": 12.72, "film's_density_g/cm³": 6.03}, "site": "cell 4, site 117 (In2Zn2), an O that was chosen at random, apart from its cell's others", "that_O_in_the_perfect_film": {"its_metals_(and_how_many_O_each_has)": "Zn at 2.03 Å (4 O), Zn at 2.08 Å (4 O), In at 2.11 Å (5 O), In at 2.25 Å (6 O)", "Bader_charge_e": -1.28, "electron's_potential_energy_over_the_mean_at_O_eV": 0.07, "atoms_within_3.5_Å_xyz": "O 0.00 0.00 0.00; Zn -1.51 -0.45 1.28; Zn 1.15 0.07 1.73; In -0.45 0.89 -1.86; In 1.42 -1.36 -1.10; O 2.43 -1.25 0.75; O -0.19 -0.82 2.80; O 0.15 -0.93 -2.81; O 2.78 0.42 -1.50; O -2.57 -0.19 -1.89; O -2.33 -2.17 0.77; O -2.56 1.03 1.98; O 0.96 2.40 -2.30"}, "cell's_gap_eV": {"r²SCAN": 1.25, "HSE06": 2.37, "DD-PBE0": 3.21, "HISS": 3.31, "HSE06, relaxed": 2.43}, "calculated_static_permittivity_in_the_correction": 13.2, "charges": [{"charge": "+2", "starting_structures": "28, of which 3 went to another place or bonding", "film's_change": {"furthest_move": "O by 1.47 Å", "move_over_0.5_Å": "12 O, 7 Zn and 4 In", "bonds_broken": "6 In–O, 1 Ga–O and 5 Zn–O", "bonds_made": "3 In–O, 1 Ga–O and 6 Zn–O"}, "atoms_within_3.5_Å_xyz": "O 2.08 -0.99 0.77; In 1.59 -1.38 -1.22; Zn 1.23 -0.17 2.42; In -0.50 1.07 -2.53; O 0.39 -0.76 -2.73; O -2.30 -2.06 0.64; Zn -2.21 -0.80 2.11; O -0.42 -0.66 3.08; O -2.38 -0.07 -2.12; O 2.89 0.50 -1.41; O 1.04 2.46 -2.24", "formation_energy_eV": {"r²SCAN": 2.5, "HSE06": 2.49, "DD-PBE0": 3.19, "HISS": 3.16, "HSE06, relaxed": 2.58}, "of_which_the_images'_correction_in_r²SCAN_eV": 0.29}, {"charge": "+1", "starting_structures": "8, of which 1 gave electrons to the conduction band", "trapped_electrons": {"of_the_highest_filled_level": "In with 4 O has 24% (and gains 0.38 e)"}, "film's_change": {"furthest_move": "Zn by 1.13 Å", "move_over_0.5_Å": "2 Zn, 5 O and 2 In", "bonds_broken": "3 In–O and 2 Zn–O", "bonds_made": "3 In–O and 1 Zn–O"}, "trapped_electrons'_Kohn–Sham_level_eV": {"r²SCAN": -0.01, "HSE06": -0.33, "DD-PBE0": -1.02, "HISS": -0.66, "HSE06, relaxed": -0.56}, "formation_energy_eV": {"r²SCAN": 3.2, "HSE06": 3.17, "DD-PBE0": 3.57, "HISS": 3.86, "HSE06, relaxed": 3.19}, "of_which_the_images'_correction_in_r²SCAN_eV": 0.1}, {"charge": "0", "starting_structures": "35, of which 6 gave electrons to the conduction band", "trapped_electrons": {"of_the_highest_filled_level": "In with 3 O has 31% (and gains 0.87 e), In with 5 O has 7% (and gains 0.21 e)", "closest_of_those_metals": "In–In at 2.81 Å, against 3.03 in the perfect film"}, "film's_change": {"furthest_move": "Zn by 1.06 Å", "move_over_0.5_Å": "2 Zn and 5 O", "bonds_broken": "2 In–O and 1 Zn–O", "bonds_made": "1 In–O and 1 Zn–O"}, "atoms_within_3.5_Å_xyz": "In -0.20 1.07 -1.68; In 1.31 -1.25 -1.18; O 2.06 -1.08 0.77; Zn 1.19 0.05 2.29; Zn -2.12 -0.87 2.02; O 0.01 -1.03 -2.93; O -0.29 -0.81 3.03; O 2.73 0.58 -1.53; O -2.85 -0.37 -1.79; O 0.29 -3.24 -1.16; O -2.54 -2.23 0.70", "trapped_electrons'_Kohn–Sham_level_eV": {"r²SCAN": -0.26, "HSE06": -0.76, "DD-PBE0": -1.5, "HISS": -1.18, "HSE06, relaxed": -0.9}, "formation_energy_eV": {"r²SCAN": 3.38, "HSE06": 3.14, "DD-PBE0": 3.18, "HISS": 3.53, "HSE06, relaxed": 3.16}}], "level_(+2/0)_from_the_conduction_edge_eV": {"r²SCAN": 0.44, "HSE06": 0.33, "DD-PBE0": -0.01, "HISS": 0.18, "HSE06, relaxed": 0.29}, "stable_charge_at_the_conduction_edge,_before_any_hop": {"r²SCAN": "+2", "HSE06": "+2", "DD-PBE0": "0", "HISS": "+2", "HSE06, relaxed": "+2"}, "those_methods_agree_on_it": false, "levels_with_every_charge_at_the_chosen_site_eV": {"(+2/+1)": {"r²SCAN": 0.7, "HSE06": 0.69, "DD-PBE0": 0.38, "HISS": 0.7, "HSE06, relaxed": 0.61}, "(+1/0)": {"r²SCAN": 0.17, "HSE06": -0.03, "DD-PBE0": -0.39, "HISS": -0.33, "HSE06, relaxed": -0.03}}, "correlation_energy_U_there,_the_second_electron's_level_less_the_first's_eV": {"r²SCAN": -0.52, "HSE06": -0.72, "DD-PBE0": -0.77, "HISS": -1.03, "HSE06, relaxed": -0.64}, "notes": ["At charge +2, the film doesn't go back once the defect is undone, but in r²SCAN stays 0.18 eV over where it began.", "At charge +1, in r²SCAN, HSE06 and relaxed HSE06, the highest filled level lies over the conduction edge or within 0.6 eV of it, so in a larger cell the band may take its electrons.", "At charge 0, in r²SCAN, the highest filled level lies over the conduction edge or within 0.3 eV of it, so in a larger cell the band may take its electrons.", "HSE06's relaxation of the perfect film moved an atom by 0.7 Å, so its formation energies may include a change of the film's own."], "note_on_the_runs": "A run of rough relaxations has up to four, with the time of all and the steps of the longest.", "run_times": ["rough r²SCAN relaxations of a search, in our DFT code, 41 runs (160 to 161 atoms): 46 to 583 s each on 8 vCPUs (AMD EPYC, Intel Xeon).", "relaxations with a learned potential, and not DFT, 2 runs (160 atoms): 6 s each on one shared H100.", "r²SCAN relaxation and single point, in our DFT code, 4 runs (160 to 161 atoms): 260 to 288 s each on 8 vCPUs (AMD EPYC).", "single points in HSE06, DD-PBE0, HISS, with the search for lower states, in our DFT code, 4 runs (160 to 161 atoms): 35 to 95 s each on one H200.", "HSE06 relaxation and single point, in our DFT code, 4 runs (160 to 161 atoms): 21 to 61 s each on one H200.", "rough r²SCAN relaxations of a search, in our DFT code, 5 runs (160 atoms): 205 to 779 s each on 4 vCPUs (AMD EPYC, Intel Xeon).", "the molecule O₂ in each method, in our DFT code (2 atoms): 48 s on one H200.", "r²SCAN force constants by finite differences, in our DFT code (161 atoms): 234 s on 8 vCPUs (AMD EPYC).", "r²SCAN relaxation and single point, in our DFT code (161 atoms): 18 s on one H200.", "single points in r²SCAN, HSE06, DD-PBE0, HISS, with the search for lower states, in our DFT code (161 atoms): 116 s on one H200.", "single points in HSE06, with the search for lower states, in our DFT code (161 atoms): 42 s on one H200."]}